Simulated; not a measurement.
{"material": "amorphous Be₀.₅Hf₀.₅O₀.₉₁N₀.₃₉ on Si", "family": "amorphous insulators on silicon, germanium and other cubic channels", "design": {"channel": "Si", "host": "Hf", "guest": "Be", "share": 0.5, "nitrogen": 0.3}, "what": "one cell of amorphous Be₀.₅Hf₀.₅O₀.₉₁N₀.₃₉", "formula": "Be26Hf26N20O48", "method": "Quenched from the melt with the learned potential PET-MAD, which also gave the vibrations, and relaxed with its cell in r²SCAN (our DFT code). The gap with vibrations is from one snapshot, so its difference from the gap at rest is noisy. A gap is at Γ. It passes over one filled level for every 20 anions, and up to as many empty ones that are spread over fewer than ten atoms. The optical permittivity is from r²SCAN in VASP.", "check_against_measurements": {"summary": "This method failed its check, against internal photoemission from one group on 12 channels and photoemission from seven groups on silicon. Between channels, a change in the insulator's conduction edge over the channel's valence edge was 0.68 eV off (root mean square), where 0.5 was allowed and predicting no change gives 0.70. A change of insulator was 0.69 eV off for electrons, against 0.64, and 0.87 for holes, against 0.92. Without silica, both were about twice as far off as predicting no change. Against internal photoemission, the conduction edges of insulators other than silica lay 0.5 eV too low on silicon, on average, and 0.5 eV too high on germanium. Barriers for holes were 0.7 eV too high on average, and Al₂O₃'s and HfO₂'s on silicon 0.9 to 2.3 eV too high. Nine of the alloy channels weren't compared, SiGe among them. The channel's gap, which the barrier for electrons subtracts, is unchecked, as are the density, the permittivity and the bonds.", "properties": {}}, "caveats": ["By our own rule, a cell is partly crystallised if its cations' strongest Bragg peak is over half a perfect crystal's. Glassy ones have 0.15 to 0.4 of it, and some lie between.", "The hybrid's gaps of these glasses can miss those of real films by about 2 eV either way. Silica's is 9.9 eV against a measured 8.9 (Afanas'ev and Stesmans, 2000)."], "quench_ps": 14.4, "partly_crystallised": false, "density_g_cm3": 7.072, "optical_permittivity_zz": 4.308, "gap_ev": {"r2scan": 3.425, "hse06": 4.26, "dielectric_dependent_pbe0": 4.861, "dielectric_dependent_pbe0_with_vibrations": 4.538}, "cations": {"Be": {"anions_around": 3.269, "median_bond_angstrom": 1.61}, "Hf": {"anions_around": 6.038, "median_bond_angstrom": 2.134}}, "largest_force_left_ev_angstrom": 0.039, "structure_from_learned_potential": {"lattice_angstrom": [[11.156, 0.0, 0.0], [0.0, 11.156, 0.0], [0.0, 0.0, 11.156]], "sites_fractional": [["O", 0.6513, 0.0169, 0.9966], ["Be", 0.0818, 0.8559, 0.8024], ["O", 0.197, 0.7846, 0.166], ["O", 0.5288, 0.5122, 0.7342], ["Be", 0.287, 0.9671, 0.2859], ["O", 0.9474, 0.1605, 0.3657], ["Be", 0.9887, 0.1922, 0.5957], ["Hf", 0.554, 0.0054, 0.7108], ["O", 0.4818, 0.6521, 0.1131], ["Be", 0.0486, 0.3214, 0.1378], ["Hf", 0.2435, 0.3384, 0.589], ["O", 0.255, 0.0761, 0.9027], ["N", 0.2191, 0.5635, 0.3083], ["Hf", 0.2215, 0.6824, 0.7093], ["O", 0.0272, 0.9564, 0.3866], ["N", 0.9993, 0.0517, 0.6221], ["N", 0.261, 0.9821, 0.4367], ["O", 0.8364, 0.1539, 0.8735], ["Hf", 0.2509, 0.1426, 0.0696], ["Be", 0.6455, 0.1957, 0.2279], ["O", 0.9188, 0.2389, 0.1145], ["O", 0.8472, 0.8395, 0.763], ["O", 0.7865, 0.5823, 0.1915], ["O", 0.5001, 0.0611, 0.4703], ["O", 0.5797, 0.6399, 0.8962], ["Be", 0.5045, 0.5615, 0.2125], ["Hf", 0.479, 0.3393, 0.0625], ["Hf", 0.5229, 0.4569, 0.5636], ["Be", 0.5756, 0.1326, 0.9834], ["Be", 0.6826, 0.3194, 0.3858], ["O", 0.114, 0.4507, 0.5043], ["Hf", 0.1728, 0.0626, 0.7445], ["N", 0.6824, 0.7937, 0.0429], ["Be", 0.4077, 0.4435, 0.7701], ["Hf", 0.8135, 0.4122, 0.1234], ["O", 0.3771, 0.7262, 0.768], ["N", 0.6137, 0.8615, 0.6038], ["Be", 0.3679, 0.0397, 0.53], ["N", 0.1765, 0.0386, 0.205], ["Hf", 0.3464, 0.6415, 0.4179], ["O", 0.0205, 0.6919, 0.0305], ["N", 0.2144, 0.7048, 0.5232], ["O", 0.4975, 0.6411, 0.547], ["Hf", 0.8017, 0.7759, 0.5789], ["N", 0.7154, 0.7239, 0.426], ["Hf", 0.8439, 0.7116, 0.0755], ["O", 0.1144, 0.3057, 0.2792], ["Be", 0.5705, 0.6934, 0.4228], ["N", 0.5354, 0.8761, 0.8363], ["Be", 0.8811, 0.2352, 0.9725], ["Be", 0.8151, 0.704, 0.8002], ["O", 0.914, 0.5208, 0.4278], ["O", 0.6083, 0.9094, 0.2637], ["O", 0.9816, 0.7528, 0.5339], ["N", 0.797, 0.3412, 0.2935], ["Hf", 0.1278, 0.8804, 0.5299], ["Be", 0.362, 0.6488, 0.0323], ["O", 0.3395, 0.2606, 0.1703], ["O", 0.2719, 0.4993, 0.7283], ["O", 0.5598, 0.5723, 0.3388], ["O", 0.8542, 0.3703, 0.9439], ["O", 0.0739, 0.7183, 0.8081], ["Be", 0.6213, 0.8895, 0.9491], ["Hf", 0.6862, 0.4966, 0.8531], ["O", 0.7505, 0.1055, 0.2439], ["N", 0.3172, 0.234, 0.4238], ["O", 0.6441, 0.4435, 0.0256], ["Hf", 0.0504, 0.8801, 0.2209], ["Hf", 0.1313, 0.603, 0.1444], ["O", 0.4234, 0.3307, 0.6579], ["Be", 0.3082, 0.8396, 0.1081], ["Be", 0.4628, 0.1852, 0.4076], ["Be", 0.0186, 0.6357, 0.9023], ["N", 0.7352, 0.6465, 0.6943], ["O", 0.016, 0.7081, 0.2823], ["O", 0.8062, 0.9618, 0.4771], ["O", 0.0993, 0.2329, 0.5198], ["Hf", 0.6365, 0.9381, 0.4409], ["O", 0.6185, 0.2265, 0.0958], ["O", 0.3666, 0.4627, 0.4653], ["Be", 0.5826, 0.6921, 0.0233], ["Hf", 0.8805, 0.0166, 0.7613], ["O", 0.0517, 0.4978, 0.8693], ["Be", 0.9216, 0.0338, 0.4472], ["Hf", 0.2093, 0.4144, 0.9053], ["O", 0.0379, 0.9777, 0.8525], ["N", 0.8441, 0.6044, 0.9071], ["O", 0.8913, 0.2924, 0.5767], ["Hf", 0.3878, 0.2001, 0.8157], ["O", 0.4395, 0.4434, 0.2055], ["N", 0.6852, 0.4107, 0.4998], ["N", 0.3971, 0.3725, 0.899], ["O", 0.3809, 0.9198, 0.1963], ["N", 0.3755, 0.0636, 0.6786], ["O", 0.5754, 0.1664, 0.8353], ["O", 0.7178, 0.3434, 0.7417], ["N", 0.255, 0.5499, 0.0233], ["Be", 0.4082, 0.8167, 0.872], ["Be", 0.7117, 0.2004, 0.786], ["Be", 0.7668, 0.3508, 0.6113], ["Hf", 0.7321, 0.955, 0.1413], ["N", 0.2065, 0.255, 0.7498], ["O", 0.4309, 0.1566, 0.0001], ["O", 0.7219, 0.0854, 0.6915], ["O", 0.1428, 0.2848, 0.0289], ["N", 0.8971, 0.8855, 0.1328], ["N", 0.1841, 0.8789, 0.6993], ["O", 0.5748, 0.2419, 0.3423], ["Be", 0.4834, 0.8538, 0.2572], ["Be", 0.8594, 0.1958, 0.2506], ["O", 0.4618, 0.7771, 0.3695], ["Hf", 0.0682, 0.6186, 0.4307], ["Be", 0.9236, 0.4773, 0.8996], ["Hf", 0.7458, 0.5534, 0.3709], ["Hf", 0.1529, 0.1286, 0.371], ["Hf", 0.5598, 0.7141, 0.7194], ["Hf", 0.9732, 0.3456, 0.421], ["Hf", 0.2936, 0.3787, 0.3026], ["O", 0.9988, 0.4593, 0.1388], ["O", 0.348, 0.7863, 0.9895]]}, "structure_after_r2scan": {"lattice_angstrom": [[11.079, 0.037, 0.015], [0.037, 11.209, 0.062], [0.015, 0.062, 11.199]], "sites_fractional": [["O", 0.6487, 0.0167, 0.9927], ["Be", 0.0856, 0.852, 0.8073], ["O", 0.1973, 0.7846, 0.1631], ["O", 0.529, 0.511, 0.7371], ["Be", 0.2873, 0.9669, 0.2882], ["O", 0.9481, 0.1626, 0.3549], ["Be", 0.9873, 0.1861, 0.5941], ["Hf", 0.5567, 0.005, 0.7093], ["O", 0.4837, 0.6527, 0.1145], ["Be", 0.0495, 0.3266, 0.1363], ["Hf", 0.2418, 0.336, 0.5895], ["O", 0.255, 0.0776, 0.9076], ["N", 0.2206, 0.5659, 0.3097], ["Hf", 0.2205, 0.6826, 0.7087], ["O", 0.0244, 0.9582, 0.3836], ["N", 0.0071, 0.0511, 0.637], ["N", 0.2593, 0.9826, 0.4383], ["O", 0.839, 0.1554, 0.8762], ["Hf", 0.2516, 0.1456, 0.0714], ["Be", 0.6463, 0.1941, 0.225], ["O", 0.9194, 0.2455, 0.1122], ["O", 0.8451, 0.8386, 0.7649], ["O", 0.7824, 0.5827, 0.1915], ["O", 0.4993, 0.0568, 0.472], ["O", 0.5812, 0.6402, 0.8976], ["Be", 0.5059, 0.5612, 0.2135], ["Hf", 0.4783, 0.34, 0.0631], ["Hf", 0.5224, 0.456, 0.5667], ["Be", 0.5753, 0.1345, 0.9809], ["Be", 0.6808, 0.3176, 0.3842], ["O", 0.1128, 0.4486, 0.5036], ["Hf", 0.1733, 0.0586, 0.7504], ["N", 0.6842, 0.795, 0.04], ["Be", 0.4071, 0.4415, 0.7698], ["Hf", 0.8113, 0.4155, 0.1216], ["O", 0.3763, 0.7238, 0.7705], ["N", 0.6186, 0.8592, 0.608], ["Be", 0.3664, 0.0367, 0.5325], ["N", 0.1788, 0.0395, 0.2058], ["Hf", 0.3478, 0.6428, 0.419], ["O", 0.0211, 0.6942, 0.0303], ["N", 0.2139, 0.7064, 0.5227], ["O", 0.498, 0.6403, 0.5499], ["Hf", 0.7996, 0.7712, 0.5836], ["N", 0.7158, 0.7211, 0.4293], ["Hf", 0.844, 0.7131, 0.0782], ["O", 0.1146, 0.3101, 0.2777], ["Be", 0.5705, 0.6912, 0.4269], ["N", 0.5339, 0.8765, 0.8347], ["Be", 0.8816, 0.2398, 0.9711], ["Be", 0.8152, 0.7045, 0.8046], ["O", 0.9135, 0.5203, 0.4261], ["O", 0.6097, 0.9097, 0.2596], ["O", 0.9812, 0.7535, 0.5351], ["N", 0.7946, 0.3438, 0.2915], ["Hf", 0.123, 0.8845, 0.5342], ["Be", 0.3649, 0.65, 0.0321], ["O", 0.3394, 0.2627, 0.1717], ["O", 0.2714, 0.4988, 0.7289], ["O", 0.5564, 0.5761, 0.3407], ["O", 0.8506, 0.3733, 0.941], ["O", 0.0736, 0.716, 0.8089], ["Be", 0.6204, 0.8905, 0.947], ["Hf", 0.6873, 0.4964, 0.8515], ["O", 0.7559, 0.1075, 0.2353], ["N", 0.3191, 0.2345, 0.4244], ["O", 0.642, 0.4451, 0.0264], ["Hf", 0.0515, 0.8802, 0.2199], ["Hf", 0.1317, 0.605, 0.1442], ["O", 0.423, 0.331, 0.6606], ["Be", 0.3097, 0.8399, 0.1076], ["Be", 0.4642, 0.1818, 0.4086], ["Be", 0.015, 0.6366, 0.9038], ["N", 0.737, 0.6422, 0.699], ["O", 0.0161, 0.7091, 0.2828], ["O", 0.7986, 0.9708, 0.4612], ["O", 0.0973, 0.2295, 0.517], ["Hf", 0.6313, 0.9293, 0.4391], ["O", 0.6191, 0.2258, 0.0934], ["O", 0.3667, 0.4643, 0.4673], ["Be", 0.5847, 0.6919, 0.0235], ["Hf", 0.8843, 0.0147, 0.7701], ["O", 0.0507, 0.4996, 0.87], ["Be", 0.9073, 0.0344, 0.4078], ["Hf", 0.2096, 0.4185, 0.9066], ["O", 0.0403, 0.9694, 0.862], ["N", 0.845, 0.6059, 0.9117], ["O", 0.8885, 0.2858, 0.5715], ["Hf", 0.3873, 0.1996, 0.8162], ["O", 0.4444, 0.4422, 0.2085], ["N", 0.6831, 0.4075, 0.4979], ["N", 0.3963, 0.3709, 0.8992], ["O", 0.3806, 0.9153, 0.1991], ["N", 0.3752, 0.0628, 0.6797], ["O", 0.5762, 0.1668, 0.8343], ["O", 0.7178, 0.3415, 0.7394], ["N", 0.2573, 0.551, 0.0246], ["Be", 0.4059, 0.8174, 0.8704], ["Be", 0.714, 0.1988, 0.7857], ["Be", 0.765, 0.3454, 0.6089], ["Hf", 0.7315, 0.958, 0.1375], ["N", 0.2056, 0.2522, 0.7486], ["O", 0.4313, 0.1586, 0.0015], ["O", 0.7265, 0.0841, 0.6946], ["O", 0.1434, 0.2886, 0.0287], ["N", 0.8969, 0.8853, 0.1337], ["N", 0.1859, 0.8761, 0.701], ["O", 0.5765, 0.2359, 0.3404], ["Be", 0.4857, 0.8517, 0.2581], ["Be", 0.8601, 0.2021, 0.2431], ["O", 0.4673, 0.7825, 0.3766], ["Hf", 0.0678, 0.6194, 0.4316], ["Be", 0.9226, 0.4795, 0.9014], ["Hf", 0.7441, 0.5524, 0.37], ["Hf", 0.1535, 0.1304, 0.369], ["Hf", 0.5581, 0.713, 0.7222], ["Hf", 0.9725, 0.3458, 0.4201], ["Hf", 0.296, 0.3803, 0.3047], ["O", 0.9986, 0.4634, 0.1361], ["O", 0.3501, 0.7869, 0.9899]]}, "run_times": ["r²SCAN and HSE06 on the channel's crystal in our DFT code (8 atoms): 26 s on 16 vCPUs (Intel Xeon).", "melt, quench and vibrations of the glass with PET-MAD, 6 runs (120 atoms): 2,384 to 2,789 s each on 4 vCPUs (AMD EPYC).", "r²SCAN relaxation of the glass in our DFT code, 6 runs (120 atoms): 161 to 2,088 s each on 16 vCPUs (AMD EPYC, Intel Xeon).", "levels of the glass in our DFT code, once with HSE06 and twice with dielectric-dependent PBE0, 6 runs (120 atoms): 482 to 999 s each on 16 vCPUs (AMD EPYC, Intel Xeon).", "melt and quench of the insulator on the channel with PET-MAD, 10 runs (240 atoms): 552 to 3,649 s each on 16 vCPUs (AMD EPYC, Intel Xeon).", "r²SCAN relaxation of the stack in our DFT code, 10 runs (240 atoms): 148 to 358 s each on 16 vCPUs (AMD EPYC, Intel Xeon)."]}